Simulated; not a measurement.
{"formula": "Cu2GaBSe4", "space_group": "I-4", "property": "Seebeck coefficient against doping and temperature", "of": {"carriers": "holes"}, "method": {"name": "Boltzmann equation at a constant relaxation time, on HSE06's bands with spin–orbit coupling, as our own script fitted them to its levels and r²SCAN's", "program": "The DFT code and BoltzTraP2 26.3.1"}, "notes": ["BoltzTraP2 interpolated the bands from 258 k-points that symmetry leaves distinct, and misses further points near the edges by about 2 meV.", "Each mass is that of one parabolic band with as many holes and the same conductivity or Seebeck coefficient.", "The values without an axis are for grains of all orientations side by side.", "While one sign of carrier conducts, the coefficient depends on how the relaxation time changes with energy, and not on its length. The second set of values has scattering in proportion to the density of states, which in doped crystals missed measurements by more, nearly always falling short, and sometimes had the wrong sign.", "Doping only moves the Fermi level in the static crystal's bands, which is crude at 10²¹ per cm³. Phonon drag and polarons are left out, and whether the crystal can be so doped or so heated isn't calculated.", "The remaining notes are on the crystal's structure and ground state.", "r²SCAN puts Cu's and Ag's filled d levels too high, so such a compound's gap is typically 0.6 to 1.1 eV too narrow, and can close."], "caution": "Some of these results are doubtful; see the notes after them.", "values": {"net_doping_per_cm3": [1e+18, 1e+19, 1e+20, 1e+21], "seebeck_coefficient_microvolt_per_K": {"300 K": [479, 289, 139, 55], "600 K": [615, 419, 237, 106], "900 K": [695, 498, 306, 147]}, "seebeck_coefficient_with_scattering_by_density_of_states_microvolt_per_K": {"300 K": [386, 199, 66, 10], "600 K": [506, 311, 137, 26], "900 K": [582, 384, 197, 54]}, "seebeck_coefficient_by_axis_microvolt_per_K": {"a": {"300 K": [489, 297, 140, 54], "600 K": [616, 419, 235, 106], "900 K": [694, 496, 305, 147]}, "c": {"300 K": [462, 274, 137, 56], "600 K": [614, 418, 240, 107], "900 K": [697, 499, 309, 147]}}, "conductivity_over_relaxation_time_1e18_per_ohm_m_s": {"300 K": [0.044, 0.44, 4.1, 33], "600 K": [0.039, 0.39, 3.8, 31], "900 K": [0.034, 0.34, 3.3, 28]}, "conductivity_over_relaxation_time_by_axis_1e18_per_ohm_m_s": {"a": {"300 K": [0.041, 0.41, 4.1, 31], "600 K": [0.038, 0.38, 3.7, 29], "900 K": [0.032, 0.32, 3.2, 26]}, "c": {"300 K": [0.05, 0.48, 4.2, 37], "600 K": [0.042, 0.41, 4.0, 34], "900 K": [0.036, 0.36, 3.5, 30]}}, "fermi_level_below_the_valence_band_top_eV": {"300 K": [-0.07, -0.01, 0.08, 0.26], "600 K": [-0.22, -0.1, 0.04, 0.24], "900 K": [-0.4, -0.22, -0.03, 0.2]}, "conductivity_mass_in_electron_masses": {"300 K": [0.64, 0.65, 0.69, 0.85], "600 K": [0.72, 0.72, 0.75, 0.91], "900 K": [0.84, 0.84, 0.86, 1.0]}, "seebeck_mass_in_electron_masses": {"300 K": [0.89, 0.93, 1.2, 1.9], "600 K": [1.3, 1.3, 1.4, 1.9], "900 K": [1.6, 1.6, 1.7, 2.0]}, "highest_power_factor_over_relaxation_time_1e10_W_per_m_K2_s": {"300 K": 9.9, "600 K": 35, "900 K": 59}, "doping_at_that_power_factor_per_cm3": {"300 K": 1e+21, "600 K": 1e+21, "900 K": 1e+21}, "seebeck_coefficient_at_that_power_factor_microvolt_per_K": {"300 K": 55, "600 K": 106, "900 K": 147}, "with_a_coefficient_of_at_least_100_microvolt_per_K": {"highest_power_factor_over_relaxation_time_1e10_W_per_m_K2_s": {"300 K": 9.2}, "doping_at_that_power_factor_per_cm3": {"300 K": 2e+20}, "seebeck_coefficient_at_that_power_factor_microvolt_per_K": {"300 K": 100}}, "gap_of_these_bands_eV": 2.05}, "structure": {"cell": {"a": 5.434, "c": 10.452}, "sites": [["Cu", "2a", 0, 0, 0], ["Cu", "2c", 0, 0.5, 0.25], ["Ga", "2b", 0, 0, 0.5], ["B", "2d", 0, 0.5, 0.75], ["Se", "8g", 0.2204, 0.2728, 0.8635]], "relaxed_in": "r²SCAN", "starting_structure": "a calculated one, made by putting other elements into a structure from the Materials Project or the Crystallography Open Database and relaxing it with the learned potential PET-OMat"}, "ground_state": {"method": "r²SCAN", "program": "dft", "energy_above_hull_meV_per_atom": 36, "magnetic_order": "none"}, "notes_on_the_results": {"notes": ["The bands are r²SCAN's, corrected by a fit to HSE06's own levels at 36 k-points. Near the edges the fit misses a point that is left out of it by about 4 meV, on average.", "The bands have a gap of 2.05 eV, against a gap of 1.26 eV in r²SCAN with spin–orbit coupling.", "Within 0.3 eV of their top, the valence bands have maxima at Γ (one valley) and at Γ (one valley, 0.08 eV lower).", "The highest power factor is sought among the dopings of 10¹⁷ to 10²¹ per cm³ that give the coefficient the carriers' own sign, and leave the Fermi level within 0.5 eV of the gap. At 300, 600 and 900 K it is still rising at one of those limits. At 300 K its coefficient is under 100 μV/K in size, so the carriers' own conduction of heat would leave a poor thermoelectric."], "on_the_method": {"known_error": "In our only tests with gaps over 1 eV in r²SCAN, on three oxides and TiCoSb, whose gaps reach 2.2 eV, it fell short of all 14 measured coefficients, typically by a third."}}, "run_times": {"this_property": ["r²SCAN+SOC single point with band energies, 5 runs (8 atoms, 75 k-points): from 14 s (bands at 15 k-points) to 37 s (bands at 114 k-points) on 16 vCPUs (AMD EPYC), summing to 1.9 min.", "r²SCAN+SOC single point with band energies, 2 runs (8 atoms, 75 k-points): 21 s (bands at 6 k-points) and 21 s (bands at 3 k-points) on 4 vCPUs (AMD EPYC).", "Gaussian-process model of a hybrid's correction to the bands, 3 runs: 2 to 3 s each on 4 vCPUs, summing to 7 s.", "HSE06+SOC single point with band energies, 2 runs (8 atoms, 3×3×3 k-mesh, light settings): 2.2 min (bands at 12 k-points) and 3.4 min (bands at 18 k-points) on 16 vCPUs (AMD EPYC).", "BoltzTraP2, band interpolation and Boltzmann transport (8 atoms, 10 bands, 258 irreducible k-points): 16 s on 4 vCPUs (AMD EPYC).", "BoltzTraP2, band interpolation and search for valleys (8 atoms, 10 bands, 258 irreducible k-points): 19 s on 4 vCPUs (AMD EPYC).", "Together these used 2.1 vCPU-hours."]}}